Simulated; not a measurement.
{"formula": "ZrTi4Rh5", "space_group": "P4/mmm", "property": "plasma frequency and Fermi velocity", "method": {"name": "r²SCAN", "program": "The DFT code and BoltzTraP2 26.3.1", "known_error": "In our tests on 28 metals, its plasma frequencies missed the measured ones by 13% in the median and were mostly too high, most of all in the magnets Fe and FeSn, at 1.7 and 2.6 times the measured."}, "notes": ["BoltzTraP2 interpolated the bands from 2189 irreducible k-points. The sums over the Fermi surface are at 300 K, without spin–orbit coupling. The plasma frequency is Drude's, unscreened. All electrons are taken to have one mean free path λ, which isn't calculated. Correlations that make electrons heavier are left out."], "values": {"plasma_frequency_eV": 4.13, "rms_fermi_velocity_1e5_m_per_s": 3.26, "resistivity_times_mean_free_path_1e-16_ohm_m2": 10.1, "lowest_plasma_frequency_eV": 2.09, "highest_plasma_frequency_eV": 4.84, "resistivity_times_mean_free_path_along_best_axis_1e-16_ohm_m2": 7.42, "resistivity_times_mean_free_path_along_worst_axis_1e-16_ohm_m2": 35.4}, "structure": {"cell": {"a": 3.069, "c": 16.267}, "sites": [["Zr", "1a", 0, 0, 0], ["Ti", "2g", 0, 0, 0.2112], ["Ti", "2g", 0, 0, 0.405], ["Rh", "1d", 0.5, 0.5, 0.5], ["Rh", "2h", 0.5, 0.5, 0.1247], ["Rh", "2h", 0.5, 0.5, 0.3105]], "relaxed_in": "r²SCAN", "starting_structure": "a calculated one from the Alexandria database"}, "ground_state": {"method": "r²SCAN", "program": "dft", "energy_above_hull_meV_per_atom": 35, "magnetic_order": "none"}, "notes_on_the_results": {"notes": ["The plasma frequency is 4.84 eV in the ab plane and 2.09 along c, with a root mean square of 4.13. On their own k-mesh, these sums have 0.94 states per eV and atom at the Fermi level.", "The resistivity times λ is 7.42 × 10⁻¹⁶ Ω m² in the ab plane and 35.4 along c, with a harmonic mean of 10.1."]}, "run_times": {"this_property": ["r²SCAN single point with band energies (10 atoms, 324 k-points, bands at 63 k-points): 26 s on 4 vCPUs (AMD EPYC).", "r²SCAN single point with band energies, 10 runs (10 atoms, 324 k-points): from 12 s (bands at 144 k-points) to 32 s (bands at 891 k-points) on 16 vCPUs (AMD EPYC), summing to 3.1 min.", "BoltzTraP2, band interpolation and Boltzmann transport, 5 runs (10 atoms): from 3 s (11 bands, 144 irreducible k-points) to 35 s (11 bands, 2,189 irreducible k-points) on 4 vCPUs (AMD EPYC), summing to 53 s.", "Together these used 54 vCPU-minutes."]}}